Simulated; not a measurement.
{"formula": "CoPdP", "space_group": "P4/nmm", "property": "surface energy and work function", "of": {"face": "(0 0 1)", "termination": "Pd, with P at 0.94 Å beneath it as cut"}, "method": {"name": "r²SCAN on a slab", "program": "dft", "known_error": "In our r²SCAN tests, work functions were 0.2 eV too low on average and up to 0.7 (37 faces of 16 crystals), and five elements' mean surface energies within 21% of measurement; compounds' are untested."}, "notes": ["The surface stress is rough: in our test on one face of a metal, it went from 0.8 to 1.9 N/m with the mesh and the thickness.", "The cut breaks 31.1 Pd–Pd (2.89 Å) and 15.6 Pd–P (2.32 Å) bonds per nm², for the two new faces together.", "The slab is bare and stoichiometric. A learned potential (PET-OMat) chose its cut and starting positions, from which r²SCAN relaxed it. A reconstruction may have been missed, and no other thickness was tried."], "structure": {"origin_choice": 2, "cell": {"a": 3.584, "c": 5.801}, "sites": [["Co", "2a", 0.75, 0.25, 0], ["Pd", "2c", 0.25, 0.25, 0.3808], ["P", "2c", 0.25, 0.25, 0.7806]], "relaxed_in": "r²SCAN", "starting_structure": "a calculated one from the Materials Project", "slab": {"atoms": 18, "thickness_A": 17.4, "surface_cell": {"a": 3.58, "b": 3.58, "gamma": 90.0}}}, "values": {"surface_energy_J_per_m2": 1.47, "work_function_eV": 4.03, "tensile_surface_stress_averaged_over_directions_N_per_m": 2.8, "outer_atoms_move_out_from_slab_middle_A": {"Pd": -0.21}}, "ground_state": {"method": "r²SCAN", "program": "dft", "energy_above_hull_meV_per_atom": 0, "magnetic_order": "none"}, "run_times": {"this_property": ["The learned potential PET-OMat, first guess at the structure, which DFT may not use (6 atoms): 11 s on 4 vCPUs (AMD EPYC).", "The learned potential PET-OMat, screening and relaxations of candidate slabs, 3 runs (at most 112 atoms): from 40 s (1 face) to 1.8 min (12 faces) on 16 vCPUs, summing to 3.1 min.", "r²SCAN relaxation in a fixed cell, 4 runs (cell with vacuum): from 15 s (18 atoms, 121 k-points, 4 steps) to 2.0 min (48 atoms, 44 k-points, 5 steps) on 16 vCPUs (AMD EPYC), summing to 3.6 min.", "r²SCAN single point, 5 runs: from 13 s (18 atoms, 256 k-points, cell with vacuum) to 2.2 min (48 atoms, 80 k-points, cell with vacuum) on 16 vCPUs, summing to 4.0 min.", "r²SCAN single point, 3 runs (6 atoms): from 19 s (3,072 k-points) to 48 s (2,816 k-points) on 4 vCPUs (AMD EPYC), summing to 98 s.", "Together these used 3.0 vCPU-hours.", "These runs were for 4 cuts of its faces together."]}}